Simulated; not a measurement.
{"formula": "LaSeF", "space_group": "P-6m2", "property": "electronic permittivity and Born charges", "method": {"name": "HSE06 perturbation theory, with the ions held, on the structure from r²SCAN", "program": "dft", "known_error": "In our tests of HSE06 on 19 crystals without moments, the electronic permittivity was typically 2% from the measured one, and at worst 35% too low."}, "notes": ["The indices and the reflectance, at normal incidence, hold well below the gap and above the vibrations, and the polarisability is by Clausius and Mossotti's relation. A single permittivity is a mean over directions, and the single index and the reflectance follow from the mean electronic permittivity. The principal indices are listed lowest first, and the birefringence is their spread.", "Tensors have x along a and y in the plane of a and b, and a Born tensor is that of the atom at its site's listed position, with a row for each direction of the field.", "The structure's stability wasn't tested in HSE06.", "The remaining notes are on the crystal's structure and ground state.", "The gap in r²SCAN is typically 20 to 30% too narrow, by our tests."], "caution": "The crystal's structure or ground state is in some doubt; see the notes after the results.", "values": {"electronic_permittivity": 5.52, "refractive_index": 2.35, "principal_refractive_indices": [2.32, 2.32, 2.41], "birefringence": 0.09, "reflectance_below_the_gap": 0.162, "electronic_polarisability_Å3_per_formula_unit": 9.22, "electronic_permittivity_tensor": [[5.38, 0, 0], [0, 5.38, 0], [0, 0, 5.81]], "born_charges_e": [{"site": "La", "mean": 4.19, "tensor": [[4.26, 0, 0], [0, 4.26, 0], [0, 0, 4.05]]}, {"site": "Se", "mean": -2.36, "tensor": [[-2.11, 0, 0], [0, -2.11, 0], [0, 0, -2.86]]}, {"site": "F", "mean": -1.83, "tensor": [[-2.16, 0, 0], [0, -2.16, 0], [0, 0, -1.19]]}]}, "structure": {"cell": {"a": 4.199, "c": 4.206}, "sites": [["La", "1a", 0, 0, 0], ["Se", "1d", "1/3", "2/3", 0.5], ["F", "1e", "2/3", "1/3", 0]], "relaxed_in": "r²SCAN", "starting_structure": "a calculated one from the Alexandria database"}, "ground_state": {"method": "r²SCAN", "program": "dft", "energy_above_hull_meV_per_atom": 16, "magnetic_order": "none"}, "notes_on_the_results": {"notes": ["The remaining notes are on the crystal's structure and ground state.", "The crystal lies 16 meV per atom above another structure of this formula, one from the Materials Project in space group P6_3/mmc."]}, "run_times": {"this_property": ["HSE06 single point (3 atoms, 5×5×5 k-mesh): 9 s on 16 vCPUs (Intel Xeon).", "HSE06 DFPT permittivity and Born charges with their ground state (3 atoms, 5×5×5 k-mesh, further k-points of its own for the field's response): 26 s on 16 vCPUs (AMD EPYC).", "Together these used 9.3 vCPU-minutes."]}}